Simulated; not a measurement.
{"formula": "C6H8B2O4", "space_group": "P-1", "property": "Bader charges", "method": {"name": "r²SCAN+rVV10, with Bader's analysis of the density", "program": "our DFT code", "known_error": "In our tests on over 100 crystals, our DFT code's and VASP's mean charges of an element differed by 0.01 e in the median, and by about 0.3 e at most, in perchlorates, where our DFT code's match a calculation with all the electrons."}, "notes": ["Sites are numbered by element in the order of the structure's list, and are given only where an element's atoms differ by 0.05 e or more.", "A Bader charge is not an oxidation state: in a salt it's usually smaller, and in an alloy it also counts how the atoms share the space.", "Our own script averages the atoms' charges, and gives any maximum of the density on a bond between two like atoms of a non-metal or metalloid to those atoms.", "The remaining notes are on the crystal's structure and ground state.", "In a crystal of molecules, the gap in r²SCAN+rVV10 was typically 35 to 45% narrower than by G₀W₀ in our tests."], "structure": {"cell": {"a": 4.895, "b": 5.102, "c": 7.268, "alpha": 107.58, "beta": 96.41, "gamma": 89.89}, "sites": [["C", "2i", 0.0068, 0.1327, 0.3551], ["C", "2i", 0.2098, 0.0503, 0.652], ["C", "2i", 0.2164, 0.1803, 0.5102], ["H", "2i", 0.2351, 0.4953, 0.0784], ["H", "2i", 0.3767, 0.0925, 0.7699], ["H", "2i", 0.3871, 0.3209, 0.5203], ["H", "2i", 0.3921, 0.7142, 0.8751], ["B", "2i", 0.0156, 0.2796, 0.1963], ["O", "2i", 0.216, 0.6939, 0.922], ["O", "2i", 0.2594, 0.3826, 0.1675]], "relaxed_in": "r²SCAN+rVV10", "starting_structure": "a measured one from the Crystallography Open Database"}, "values": {"mean_charges_e": {"C": -0.26, "H": 0.34, "B": 2.3, "O": -1.45}, "charges_of_unlike_sites_e": {"C1": -0.67, "C2": -0.06, "C3": -0.05, "H1": 0.64, "H2": 0.04, "H3": 0.06, "H4": 0.64}, "mean_basin_volumes_Å3": {"C": 11.4, "H": 3.9, "B": 2.0, "O": 17.1}}, "ground_state": {"method": "r²SCAN+rVV10", "program": "our DFT code", "energy_above_hull_meV_per_atom": 170, "magnetic_order": "none"}, "notes_on_the_results": {"notes": ["The remaining notes are on the crystal's structure and ground state.", "Its volume ends 8% smaller than in the measured structure from which it began. The calculation leaves out thermal and zero-point expansion."]}, "run_times": {"this_property": ["Our DFT code, r²SCAN+rVV10 single point with Bader charges (20 atoms, 240 k-points): 14 s on 16 vCPUs (AMD EPYC)."]}}